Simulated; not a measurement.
{"film": "Ru", "face": "Ru(10-11)", "precursor": "Ru(C2H5)Cp(CO)2", "co_reactants": ["H2O"], "abbreviations": {"CpH": "cyclopentadiene, C5H6", "Cp": "cyclopentadienyl, C5H5"}, "about": "A calculated cycle of thermal atomic layer deposition (ALD), in growth on one face of the film itself, so it says nothing of nucleation on another material. Its values are calculated, and use a measurement only where they say so. The precursor and the process may never have been tried, and volatility wasn't calculated. * marks an adsorbed species, (g) a gas and (s) a solid. Formulas show which atoms are joined, and no multiple bonds.", "caveat": "In rev-vdW-DF2's tests of this slab with Cl, CO and an adatom, a finer k-mesh than the energies' moved an energy of adsorption by up to 0.02 eV (1.0%), a wider cell (where the site was the same) by 0.008 eV (0.4%), and more held layers by 0.09 eV (4.8%), where the percentages are of those energies' mean size.", "series": ["Thermal ALD on Ru(10-11) with H2O, in which the metal's precursor changes", "Thermal ALD on Ru(10-11) from Ru(C2H5)Cp(CO)2, in which the co-reactant changes", "Thermal ALD from Ru(C2H5)Cp(CO)2 and H2O, in which the film or its face changes"], "conditions": "Ru(C2H5)Cp(CO)2 at 10 Pa for 2 s, then H2O at 100 Pa for 10 s, each followed by 5 s in vacuum.", "method": {"slab": "The slab was cut from the crystal at rev-vdW-DF2's lattice (a = 2.711, c = 4.276 Å), and is 6.5 Å thick, with its lowest 50% of atoms held. In rev-vdW-DF2 its surface energy is 10% above that of the lowest face that was tried, (0001).", "dft": "Plane-wave PAW DFT in our DFT code. Each adsorbed fragment and each step was calculated alone on a slab about 11 to 14 Å wide. Learned potentials proposed poses and paths, and rev-vdW-DF2 gave the structures and the adsorbates' harmonic vibrations. r²SCAN+rVV10, optB88-vdW and RPBE are single points on those. optB88-vdW is close kin to rev-vdW-DF2, so their agreement shows little. RPBE has no dispersion, and can leave a molecule unbound on those structures, which acts as a false barrier to its landing, so its kinetics means little for bulky precursors.", "network": "The steps were listed by rule: the loss of each ligand, the scissions of small fragments, chosen transfers of H and of ligands, and the ways to volatile products. A step outside that list may be faster. A metal complex or silane that any of our cycles doses is taken only in the pose in which it lands, even where a step makes it on the face. Some have a form that is lower by 0.2 to about 2 eV, so such a step can be far too slow. A larger ligand breaks down only by the one or two routes that a rough search with the learned potential PET-MAD found easiest, and takes H in one order. That choice matters: for one Ru precursor, adding other cycles' carbon fragments cut the growth 7 to 600 times, and the precursor's own deposition thousands of times.", "rates": "Harmonic transition-state theory, on the adsorbates' own modes less a saddle's lowest, with those under 50 cm⁻¹ raised to that, and ideal gases with their full entropy. There's no tunnelling, and equivalent paths count once. Diffusion and a molecule's landing in its adsorbed state are assumed to have no barrier. An atom joins or leaves a solid, with no barrier, as a bare adatom. On a flat face a lone one usually lies well above the solid, so the last ligand may leave more easily at a real step or island. A metal atom can also do so with one of the face's O, as at a kink, and in a further run with one halogen. Either can give etching, which may or may not be real. Where DFT's layers of a compound film's own elements, or of Al or Zn, gather into islands, atoms also pass straight between those and the solids, which can speed etching as well as growth, though a step's values are a lone adatom's. Other atoms first have to leave theirs.", "simulation": "Our own mean-field rate equations, with 15 sites a nm² and nothing fitted to measurements, ran from the clean face for up to 100 cycles. Residues can go on building up for thousands, so even a growth that isn't marked as still changing may later fall, or stop. By-products never return, one with a metal, Si or B but no C or H leaves no faster than its vapour pressure in that functional allows (where it isn't also a reactant, and the calculated solids and 100 Pa of O2 can make it up; RPBE's is often many powers of ten above the others', and can give false etching), and the face keeps its structure. In a cycle, residues stay on top and block the face, and a solid that their chemical potentials favour is only noted. The precursor was also run by itself, on the steps that all its cycles on this face share, and once more with its metal's carbides, nitrides, oxides and phosphides free to grow and one atomic layer of the film within reach. Any carbon of its own can also become graphite, with no barrier, in a third such run, and in no other. In those three its own O, and its N except on a nitride, are crowded as its other fragments are. No other solid has a surface of its own, so the model can miss the growth of an oxide that ends a real window. The cycles ended sooner only where they repeated exactly, or were very slow to integrate. Any others are marked as still changing if their deposit varied by over 5% plus 0.005 atoms a nm² in the last 30, unless they swing. A swing's mean can depend on the time steps. Bare foreign adatoms that are under 1e-20 a site name no solid, unless the face also holds islands of them, or bare carbon chains.", "crowding": "A fragment's binding weakens as in DFT's layers of it, or of one with the same two or more atoms other than H, and steeply beyond the densest, which a small cell can make too sharp for a large ligand. Any other, and NH3, is raised by the layer's spreading pressure times its van der Waals footprint, and if it's volatile by at most its binding. Any attraction in DFT's layers is left out, unless single atoms gather into islands. A gas with a calculated vapour pressure counts as volatile above 1e-4 Pa, a sharp switch that can itself start or stop the growth. Only this cycle's own layers lend their curves, so another cycle on this face may crowd the same fragment differently. A molecule that may lie on top of the layer takes almost no room, so one that evaporates slowly can pile up past a layer. A metal complex's saddle is raised as its reactants are, and any other by the mean of its two sides. There are no hydrogen bonds between unlike species, so NH3 and H2O are hindered too much. In 5678 of our rev-vdW-DF2 calculations of a fragment or a saddle in a layer of another, made after this rule was chosen, the mean rise was 0.52 eV, and 0.80 eV by this rule, whose mean error was 0.50 eV (77% of the rises' mean size). 40% of those layers were of O, CO, Cl or F, and 75% on pure metals. A full layer can jam, since a step's products need their whole size in it, which can give a false lack of growth. Growth can be very sensitive to those sizes: making one residue 7% smaller cut one cycle's a hundredfold, and giving fragments that differ only in H their own sizes, in place of one, moved some onsets by over 200 K, in several functionals alike. The model also assumes that H crowds only H, that bare metal atoms crowd only each other, that a co-reactant's own O, N, halogen, Si, B, Al or Zn species crowd only each other (but for O beside a halide or oxide precursor), and that all the rest crowd each other. In DFT's layers those groups do crowd each other. The assumption stands in for a real layer's defects and for reactions on top of it, so the groups' amounts can add up to more than a real face holds. One further run has a single group. Where a layer was calculated in two cells, and its lone fragment binds more strongly in the wider one than in the narrower, that gain is left out, as is any smaller repulsion."}, "checks_against_measurements": ["This model missed our pass mark against published processes (70% of each outcome right, and temperatures within 50 K, better than guessing their median and 75% in order). So did an earlier version, whose cases guided its changes. It ran at its own doses, on flat faces, and is fitted to no case, but wasn't built blind to any. Growth counted, self-limited or not, at any temperature that the paper tried, unless one foreign solid stayed favoured. The figures are rev-vdW-DF2's. Its new cases are too few for a pass. Of 6 processes that grew the metal, it grew it in 3, but all of those are just old cases with one more dose. In 6 that grew an oxide or a nitride, it grew no metal, but nothing else either. For 7 precursors, its temperatures of decomposition were a mean 219 K from the published ones (42% of the absolute temperature; +162 K with its sign), or 120 K (23%; +40 K) if their carbon can become graphite, against 85 K for guessing their median. Many of the published ones are only upper bounds, and one is disputed. On the old cases, which are no test of the changes, it grew the metal in 19 of the 24 that did (RPBE in 4, and rev-vdW-DF2 in 2 if every adsorbate crowds every other), and wrongly in 3 of the 11 that didn't. It was off by 78 K (16%; +58 K) in 18 lowest reported temperatures of growth, against 47 K for guessing, and by 267 K (50%; +255 K) in 8 of decomposition, or 126 K (24%; +37 K) with graphite, against 86 K. Temperatures outside 50 to 650 °C count as those ends, and without graphite 9 of the 15 precursors didn't decompose below 650 °C. Most of the processes that grew the metal burn the ligands of Ru, Rh or Ir, and none confirms the model's growth from a chloride, or of a silicide or an aluminide.", "The model also missed our pass mark on published processes for Co, Cu, Ni, Pt, W and four nitrides, with no silicide or aluminide among them. They were listed beforehand, but the model was then changed after runs on closely related cycles, and a few weren't calculated. In rev-vdW-DF2 it grew the metal in 13 of 15 that did (7 if every adsorbate crowds every other, and 4 in RPBE), though two of those were only a Cu precursor's own decomposition. The count stayed at 13 until more of nitrogen's steps were added, which made it 14, but that came after these results had been seen, so the gain is no test. It grew the metal in just 2 of 12 more that had been set aside as poorer tests. It grew a conducting nitride in 2 of 10 that did, and only from 450 °C. Of 28 that gave an oxide, another nitride or nothing, it wrongly grew the conductor in 11 (4 with that crowding), and nothing in 14. With O₂ or O₃ as the only co-reactant, all 12 processes of Co, Cu, Ni and W really gave oxides, but it gave the metal in 7. It was off by a mean 122 K (23% of the absolute temperature; +89 K with its sign) in 11 lowest reported temperatures of growth, most of all on the nitrides, against 79 K for guessing their median. In 11 temperatures of decomposition, many only bounds and none on Cu or Ni, it was off by 264 K (51%; +264 K), or 135 K (26%; +84 K) with graphite, against 66 K. Those figures count as 650 °C the 2 that didn't grow below that, and the 7 that didn't decompose (1 with graphite).", "Against the tabulated enthalpies of 26 whole reactions of 12 precursors (halides, carbonyls and RuO₄), for each molecule of precursor, the mean absolute error was 1.57 eV (47% of the mean size) in rev-vdW-DF2, 1.59 (47%) in r²SCAN+rVV10, 1.94 (57%) in optB88-vdW and 1.76 (52%) in RPBE. Every one was too far uphill in every method, so the methods' spread doesn't show this error. VASP repeated three of them in all but RPBE, and was a further 0.05 to 0.36 eV uphill (2% to 13% of the error). In rev-vdW-DF2, 93 differences between them of over 0.3 eV (5.1 on average) were 15% off, and 95% had the right sign. So rev-vdW-DF2 missed our pass mark (0.5 eV and 15%). For 3 that burn two precursors' ligands, the mean absolute error was 5.53 eV (8.9% of the mean size) in rev-vdW-DF2, 4.46 (7.1%) in r²SCAN+rVV10, 5.67 (9.1%) in optB88-vdW and 4.88 (7.8%) in RPBE. So rev-vdW-DF2 missed our pass mark (the same).", "Against 15 barriers of small molecules on Ru, Rh, Ir and NiAl, derived from measurements (three are those of functionals that match molecular beams, one of them RPBE), the mean absolute error was 0.41 eV (46% of the mean size) in rev-vdW-DF2, 0.50 (55%) in r²SCAN+rVV10, 0.35 (39%) in optB88-vdW and 0.16 (18%) in RPBE. On average rev-vdW-DF2 put the 7 from the gas 0.56 eV (77%) too low, the 5 splittings on the surface 0.29 eV (31%) too low and the 3 recombinations 0.28 eV (22%) too high. In rev-vdW-DF2, 29 differences between them of over 0.2 eV (0.87 on average) were 58% off, and 86% had the right sign. So rev-vdW-DF2 missed our pass mark (0.2 eV and 25%, with differences under 50% off and 85% right in sign). RPBE met it. Trends between faces are barely tested. No measured case had a halogen, a precursor or a large ligand, or was on Mo or a silicide.", "Against 9 binding energies of H, O and small molecules on Ru, Rh and Ir, derived from measurements, the mean absolute error was 0.33 eV (29% of the mean size) in rev-vdW-DF2, 0.49 (43%) in r²SCAN+rVV10, 0.33 (29%) in optB88-vdW and 0.29 (25%) in RPBE. In rev-vdW-DF2, all of them were too strong. RPBE's error is mostly that of NH₃ and two alkanes, which it binds too weakly or not at all. In rev-vdW-DF2, 7 differences between them of over 0.2 eV (0.61 on average) were 25% off, and 100% had the right sign. So rev-vdW-DF2 missed our pass mark (0.2 eV and 25%, with differences under 50% off and 85% right in sign). Trends between faces are barely tested. No measured case had a halogen, a precursor or a large ligand, or was on Mo or a compound."], "this_network": {"fragments": 78, "steps": {"with a saddle": 116, "with no saddle on their lowest proposed path": 1, "with an estimated top": 3}, "layers": 13}, "how_steps_are_given": "Each functional's list is the reaction energy and the barrier (electronic, in eV), and log10 of the rate constant per second at 200, 300 and 400 °C. All are for the bare face, and count from reactants that lie apart, so crowding changes them. A rate is the constant times each reactant's coverage, and a landing's is for one site at its dose's pressure. The bonds and the prefactor are rev-vdW-DF2's, and the prefactor goes with the electronic barrier at 300 °C. The lists of fastest steps rank only scissions, chosen transfers and desorption, and not additions or most other reverse steps, which may be faster.", "cycle": {"simulation": "rev-vdW-DF2's at 350 °C", "outcome": "self-limited growth", "its last cycle's balance for each Ru atom, to two figures, without traces but with side reactions, which an endless supply of gas can make huge": "Ru(C2H5)Cp(CO)2(g) + 12 H2O(g) → Ru(s) + 0.57 C2H4(g) + 5.8 CO2(g) + 2.1 CO(g) + 16 H2(g)", "route": "One closed route along that cycle's net flows, for one unit of Ru. Others run beside it, so its net reaction needn't be the balance.", "net": {"reaction": "Ru(C2H5)Cp(CO)2(g) + 14 H2O(g) → Ru(s) + 7 CO2(g) + 2 CO(g) + 19 H2(g)", "electronic energy, and free energy at 200, 300 and 400 °C with each gas at 1 bar, in eV": {"rev-vdW-DF2": [8.19, -2.12, -3.55, -5.02], "r²SCAN+rVV10": [9.87, -0.44, -1.86, -3.34], "optB88-vdW": [7.42, -2.89, -4.32, -5.79], "RPBE": [7.46, -2.84, -4.27, -5.75]}, "agreement": "The functionals agree on the sign at 300 °C, where they differ by up to 2.46 eV, or 70% of its mean size.", "by_other_methods": {"about": "Enthalpy at 298 K, partly from measurement. The gases and the solid's free atoms are in each method, in Gaussians, with rev-vdW-DF2's vibrations. The atoms condense by their elements' measured enthalpies of sublimation (CRC Handbook, 2000), and a compound forms from its elements in rev-vdW-DF2. It has no spin–orbit coupling, whose lowering of a heavy atom would put deposition further downhill. No rate or simulation uses it. Against the tabulated enthalpies of 12 reductions of gaseous halides and oxides by H₂, the mean absolute error was 0.46 eV (20% of the mean size) in ωB97M-V, 0.55 (23%) in ωB97M(2) and 0.35 (15%) in CCSD(T). So ωB97M-V missed our pass mark (0.5 eV and 15%). On the 26 reactions by which the slabs' methods were checked, the mean absolute error was 0.72 eV (21% of the mean size) in ωB97M-V, 0.85 (25%) in ωB97M(2) and 0.32 (9.4%) in CCSD(T). On the 3 that burn ligands, the mean absolute error was 1.68 eV (2.7% of the mean size) in ωB97M-V, 1.68 (2.7%) in ωB97M(2) and 0.32 (2.1%) in CCSD(T) (on the 1 that gave a value). No scored case had Rh or Ir.", "enthalpy_at_25_°C_eV": {"CCSD(T)": 6.95, "ωB97M-V": 6.51, "ωB97M(2)": 6.79}}}, "doses": [{"dose": "Ru(C2H5)Cp(CO)2", "sum": "Ru(C2H5)Cp(CO)2(g) → Ru(s) + 7/4 CCHCHC* + 2 CO(g) + 13/4 H2(g)", "steps": [{"step": "Ru(C2H5)Cp(CO)2(g) → Ru(C2H5)Cp(CO)2*", "rev-vdW-DF2": [-3.6, 0.0, 3.7, 3.7, 3.6], "r²SCAN+rVV10": [-4.15, 0.0, 3.7, 3.7, 3.6], "optB88-vdW": [-3.28, 0.0, 3.7, 3.7, 3.6], "RPBE": [-0.73, 0.0, 3.7, 3.5, 2.5]}, {"step": "Ru(C2H5)Cp(CO)2* → Ru(cyclo[CCHCHCHCH])(C2H5)(CO)2* + H*", "rev-vdW-DF2": [-1.54, 0.13, 13.0, 13.1, 13.1], "r²SCAN+rVV10": [-1.69, 0.07, 13.0, 13.1, 13.1], "optB88-vdW": [-1.5, 0.23, 12.3, 12.5, 12.6], "RPBE": [-1.41, 0.28, 11.7, 12.0, 12.2], "bonds_at_the_saddle": "C–H 1.54 Å", "log10_prefactor": 14.3}, {"step": "Ru(cyclo[CCHCHCHCH])(C2H5)(CO)2* → Ru(C2H5)(CO)2* + cyclo[CCHCHCHCH]*", "rev-vdW-DF2": [0.03, 0.88, 5.0, 6.6, 7.8], "r²SCAN+rVV10": [-0.05, 0.95, 4.2, 6.0, 7.2], "optB88-vdW": [0.13, 0.83, 5.5, 7.1, 8.2], "RPBE": [0.0, 0.63, 7.6, 8.8, 9.6], "bonds_at_the_saddle": "Ru–C 3.21 Å", "log10_prefactor": 14.3}, {"step": "Ru(C2H5)(CO)2* → Ru(C2H5)(CO)* + CO*", "rev-vdW-DF2": [-0.13, 0.09, 11.9, 12.0, 12.2], "r²SCAN+rVV10": [-0.07, 0.12, 11.6, 11.8, 11.9], "optB88-vdW": [-0.09, 0.07, 12.2, 12.3, 12.4], "RPBE": [-0.21, 0.01, 12.8, 12.8, 12.8], "bonds_at_the_saddle": "Ru–C 2.79 Å", "log10_prefactor": 12.9}, {"step": "cyclo[CCHCHCHCH]* → CHCHCHCCH*", "rev-vdW-DF2": [-0.46, 0.46, 8.4, 9.3, 9.8], "r²SCAN+rVV10": [-0.54, 0.48, 8.2, 9.1, 9.7], "optB88-vdW": [-0.4, 0.49, 8.1, 9.0, 9.6], "RPBE": [-0.42, 0.47, 8.4, 9.2, 9.8], "bonds_at_the_saddle": "C–C 1.89 Å", "log10_prefactor": 13.3}, {"step": "Ru(C2H5)(CO)* → Ru(C2H5)* + CO*", "rev-vdW-DF2": [-0.28, 0.07, 12.1, 12.3, 12.5], "r²SCAN+rVV10": [-0.21, 0.11, 11.7, 11.9, 12.1], "optB88-vdW": [-0.36, 0.0, 13.0, 13.1, 13.1], "RPBE": [-0.51, 0.0, 13.0, 13.1, 13.1], "bonds_at_the_saddle": "Ru–C 2.53 Å", "log10_prefactor": 12.9}, {"step": "CHCHCHCCH* → CHCCHCHC* + H*", "rev-vdW-DF2": [-0.4, 0.37, 10.4, 10.9, 11.3], "r²SCAN+rVV10": [-0.46, 0.38, 10.2, 10.8, 11.2], "optB88-vdW": [-0.36, 0.38, 10.2, 10.8, 11.2], "RPBE": [-0.41, 0.36, 10.4, 11.0, 11.4], "bonds_at_the_saddle": "C–H 1.61 Å", "log10_prefactor": 14.2}, {"step": "CHCCHCHC* → CCHCHC* + CH*", "rev-vdW-DF2": [-1.01, 0.57, 7.2, 8.2, 9.0], "r²SCAN+rVV10": [-1.15, 0.56, 7.3, 8.3, 9.0], "optB88-vdW": [-0.9, 0.65, 6.3, 7.5, 8.3], "RPBE": [-0.92, 0.62, 6.7, 7.8, 8.5], "bonds_at_the_saddle": "C–C 1.89 Å", "log10_prefactor": 13.2}, {"step": "Ru(C2H5)* → Ru(C2H4)* + H*", "rev-vdW-DF2": [-0.32, 0.28, 10.3, 10.7, 10.9], "r²SCAN+rVV10": [-0.42, 0.25, 10.6, 10.9, 11.1], "optB88-vdW": [-0.24, 0.37, 9.3, 9.9, 10.2], "RPBE": [-0.1, 0.43, 8.7, 9.3, 9.8], "bonds_at_the_saddle": "C–H 1.56 Å", "log10_prefactor": 13.1}, {"step": "Ru(C2H4)* → Ru* + C2H4*", "note": "Its top is the highest of several saddles.", "rev-vdW-DF2": [-0.1, 0.36, 8.7, 9.3, 9.7], "r²SCAN+rVV10": [-0.11, 0.33, 9.1, 9.5, 9.9], "optB88-vdW": [-0.01, 0.44, 7.9, 8.6, 9.0], "RPBE": [0.25, 0.7, 5.1, 6.3, 7.1], "bonds_at_the_saddle": "Ru–C 2.23 Å", "log10_prefactor": 12.4}, {"step": "C2H4* → CH2CH* + H*", "rev-vdW-DF2": [-0.28, 0.34, 10.5, 10.9, 11.2], "r²SCAN+rVV10": [-0.34, 0.35, 10.5, 10.9, 11.2], "optB88-vdW": [-0.21, 0.41, 9.8, 10.3, 10.7], "RPBE": [-0.24, 0.42, 9.7, 10.3, 10.7], "bonds_at_the_saddle": "C–H 1.53 Å", "log10_prefactor": 13.9}, {"step": "CH2CH* → C2H2* + H*", "rev-vdW-DF2": [-0.68, 0.08, 13.0, 13.1, 13.1], "r²SCAN+rVV10": [-0.77, 0.1, 12.9, 12.9, 12.9], "optB88-vdW": [-0.56, 0.11, 12.8, 12.9, 12.9], "RPBE": [-0.54, 0.19, 11.9, 12.1, 12.3], "bonds_at_the_saddle": "C–H 1.52 Å", "log10_prefactor": 13.8}, {"step": "C2H2* → CHC* + H*", "rev-vdW-DF2": [-0.27, 0.56, 8.4, 9.3, 9.9], "r²SCAN+rVV10": [-0.35, 0.57, 8.3, 9.2, 9.8], "optB88-vdW": [-0.2, 0.58, 8.3, 9.2, 9.8], "RPBE": [-0.2, 0.61, 7.9, 8.9, 9.6], "bonds_at_the_saddle": "C–H 1.49 Å", "log10_prefactor": 14.2}, {"step": "CO* → CO(g)", "times": "2", "rev-vdW-DF2": [2.19, 2.19, -6.9, -2.9, -0.2], "r²SCAN+rVV10": [2.37, 2.37, -8.8, -4.5, -1.5], "optB88-vdW": [2.07, 2.07, -5.6, -1.8, 0.7], "RPBE": [1.63, 1.63, -0.9, 2.0, 4.0], "log10_prefactor": 16.3}, {"step": "CH* → C* + H*", "times": "1/2", "rev-vdW-DF2": [-0.12, 0.9, 5.1, 6.6, 7.6], "r²SCAN+rVV10": [-0.23, 0.88, 5.3, 6.8, 7.8], "optB88-vdW": [-0.03, 1.01, 4.0, 5.7, 6.8], "RPBE": [-0.03, 0.97, 4.4, 6.0, 7.1], "bonds_at_the_saddle": "C–H 1.47 Å", "log10_prefactor": 14.5}, {"step": "CH* + C* → CHC*", "times": "1/2", "rev-vdW-DF2": [1.05, 1.58, -3.8, -0.8, 1.3], "r²SCAN+rVV10": [1.2, 1.72, -5.2, -2.0, 0.2], "optB88-vdW": [0.97, 1.55, -3.5, -0.6, 1.4], "RPBE": [0.96, 1.52, -3.1, -0.3, 1.7], "bonds_at_the_saddle": "C–C 1.92 Å", "log10_prefactor": 13.1}, {"step": "2 CHC* → CCHCHC*", "times": "3/4", "rev-vdW-DF2": [-0.2, 1.27, -0.8, 1.6, 3.3], "r²SCAN+rVV10": [-0.11, 1.41, -2.3, 0.4, 2.2], "optB88-vdW": [-0.28, 1.22, -0.3, 2.0, 3.6], "RPBE": [-0.21, 1.32, -1.3, 1.1, 2.9], "bonds_at_the_saddle": "C–C 2.02 Å", "log10_prefactor": 12.8}, {"step": "2 H* → H2*, with no saddle by assumption", "times": "13/4", "note": "Many starts of H2* fell apart as they relaxed on the learned potential PET-MAD, so the simulation lets it split and rejoin with no saddle, beside any path that has one. DFT didn't test that.", "reaction_energy_eV": {"rev-vdW-DF2": 0.81, "r²SCAN+rVV10": 0.92, "optB88-vdW": 0.74, "RPBE": 0.74}}, {"step": "H2* → H2(g)", "times": "13/4", "rev-vdW-DF2": [0.53, 0.53, 9.0, 9.9, 10.5], "r²SCAN+rVV10": [0.68, 0.68, 7.4, 8.6, 9.4], "optB88-vdW": [0.47, 0.47, 9.6, 10.4, 10.9], "RPBE": [0.32, 0.32, 11.3, 11.8, 12.1], "log10_prefactor": 14.6}, {"step": "Ru* → Ru(s)", "reaction_energy_eV": {"rev-vdW-DF2": -0.82, "r²SCAN+rVV10": -0.86, "optB88-vdW": -0.75, "RPBE": -0.7}}]}, {"dose": "H2O", "sum": "7/4 CCHCHC* + 14 H2O(g) → 7 CO2(g) + 63/4 H2(g)", "steps": [{"step": "CCHCHC* → 2 CHC*", "times": "7/4", "rev-vdW-DF2": [0.2, 1.47, -1.1, 1.5, 3.4], "r²SCAN+rVV10": [0.11, 1.52, -1.6, 1.1, 3.0], "optB88-vdW": [0.28, 1.5, -1.4, 1.2, 3.1], "RPBE": [0.21, 1.53, -1.7, 1.0, 2.9], "bonds_at_the_saddle": "C–C 2.02 Å", "log10_prefactor": 14.5}, {"step": "H2O(g) → H2O*", "times": "14", "rev-vdW-DF2": [-0.65, 0.0, 5.3, 5.2, 5.2], "r²SCAN+rVV10": [-0.78, 0.0, 5.3, 5.2, 5.2], "optB88-vdW": [-0.66, 0.0, 5.3, 5.2, 5.2], "RPBE": [-0.26, 0.0, 5.3, 5.2, 5.1]}, {"step": "CHC* → CH* + C*", "times": "7/2", "rev-vdW-DF2": [-1.05, 0.52, 7.7, 8.6, 9.2], "r²SCAN+rVV10": [-1.2, 0.52, 7.7, 8.6, 9.2], "optB88-vdW": [-0.97, 0.58, 7.0, 8.1, 8.8], "RPBE": [-0.96, 0.55, 7.3, 8.3, 9.0], "bonds_at_the_saddle": "C–C 1.92 Å", "log10_prefactor": 13.2}, {"step": "CH* → C* + H*", "times": "7/2", "values": "as above"}, {"step": "2 H* → H2*, with no saddle by assumption", "times": "63/4", "values": "as above"}, {"step": "H2* → H2(g)", "times": "63/4", "values": "as above"}, {"step": "CO2* → CO2(g)", "times": "7", "rev-vdW-DF2": [0.86, 0.86, 7.4, 9.0, 10.1], "r²SCAN+rVV10": [1.14, 1.14, 4.4, 6.5, 8.0], "optB88-vdW": [0.79, 0.79, 8.1, 9.6, 10.6], "RPBE": [-0.15, 0.0, 13.0, 13.1, 13.1], "log10_prefactor": 16.5}, {"step": "H2O* + O* → 2 OH*", "times": "14", "rev-vdW-DF2": [-0.23, 0.38, 8.0, 8.6, 9.0], "r²SCAN+rVV10": [-0.36, 0.35, 8.3, 8.8, 9.2], "optB88-vdW": [-0.21, 0.35, 8.3, 8.8, 9.2], "RPBE": [0.07, 0.53, 6.4, 7.3, 7.9], "bonds_at_the_saddle": "O–H 1.05 Å, H–O 1.48 Å", "log10_prefactor": 11.9}, {"step": "OH* → H* + O*", "times": "28", "rev-vdW-DF2": [-0.59, 0.73, 6.9, 7.9, 8.7], "r²SCAN+rVV10": [-0.61, 0.83, 5.9, 7.1, 8.0], "optB88-vdW": [-0.55, 0.77, 6.4, 7.6, 8.4], "RPBE": [-0.6, 0.74, 6.8, 7.8, 8.6], "bonds_at_the_saddle": "O–H 1.35 Å", "log10_prefactor": 14.4}, {"step": "C* + O* → CO*", "times": "7", "rev-vdW-DF2": [0.78, 2.29, -10.9, -6.7, -3.7], "r²SCAN+rVV10": [0.95, 2.45, -12.6, -8.1, -4.9], "optB88-vdW": [0.69, 2.28, -10.8, -6.6, -3.6], "RPBE": [0.52, 2.25, -10.5, -6.4, -3.4], "bonds_at_the_saddle": "C–O 1.76 Å", "log10_prefactor": 13.4}, {"step": "CO* + O* → CO2*", "times": "7", "rev-vdW-DF2": [1.28, 1.52, -3.3, -0.5, 1.5], "r²SCAN+rVV10": [1.24, 1.58, -4.0, -1.0, 1.0], "optB88-vdW": [1.27, 1.46, -2.7, 0.1, 2.0], "RPBE": [1.4, 1.51, -3.2, -0.4, 1.6], "bonds_at_the_saddle": "C–O 1.68 Å", "log10_prefactor": 12.9}]}]}, "competing_reactions": {"fastest_steps_of_each_reactant_and_ligand": {"Ru(C2H5)Cp(CO)2*": [{"step": "Ru(C2H5)Cp(CO)2* → Ru(cyclo[CCHCHCHCH])(C2H5)(CO)2* + H*", "values": "as above"}, {"step": "Ru(C2H5)Cp(CO)2* → Ru(C2H5)(CO)2* + (Cp)*", "note": "Its top is the highest of several saddles.", "rev-vdW-DF2": [-1.52, 0.24, 10.7, 11.1, 11.4], "r²SCAN+rVV10": [-1.71, 0.27, 10.5, 11.0, 11.3], "optB88-vdW": [-1.42, 0.24, 10.8, 11.2, 11.5], "RPBE": [-1.45, 0.28, 10.4, 10.9, 11.2], "bonds_at_the_saddle": "Ru–C 2.17 Å", "log10_prefactor": 13.3}, {"step": "Ru(C2H5)Cp(CO)2* → Ru(C2H5)Cp(CO)* + CO*", "rev-vdW-DF2": [0.4, 8.3, 9.1, 9.7], "r²SCAN+rVV10": [-1.3, 0.44, 7.9, 8.8, 9.5], "optB88-vdW": [0.25, 10.0, 10.5, 10.9], "RPBE": [-1.4, 0.18, 10.7, 11.1, 11.4], "bonds_at_the_saddle": "Ru–C 2.17 Å", "log10_prefactor": 12.7}, {"step": "Ru(C2H5)Cp(CO)2* → Ru(C2H5)Cp(CO)2(g)", "rev-vdW-DF2": [3.6, 3.6, -18.7, -11.9, -7.2], "r²SCAN+rVV10": [4.15, 4.15, -24.6, -16.8, -11.3], "optB88-vdW": [3.28, 3.28, -15.4, -9.2, -4.9], "RPBE": [0.73, 0.73, 11.8, 13.1, 13.1], "log10_prefactor": 19.7}], "H2O*": [{"step": "H2O* → H2O(g)", "rev-vdW-DF2": [0.65, 0.65, 8.6, 9.6, 10.3], "r²SCAN+rVV10": [0.78, 0.78, 7.3, 8.5, 9.4], "optB88-vdW": [0.66, 0.66, 8.5, 9.6, 10.2], "RPBE": [0.26, 0.26, 12.8, 13.1, 13.1], "log10_prefactor": 15.4}, {"step": "H2O* + O* → 2 OH*", "values": "as above"}, {"step": "H2O* → OH* + H*", "rev-vdW-DF2": [-0.82, 0.63, 7.2, 8.0, 8.6], "r²SCAN+rVV10": [-0.97, 0.66, 6.9, 7.8, 8.4], "optB88-vdW": [-0.76, 0.68, 6.7, 7.6, 8.3], "RPBE": [-0.52, 0.87, 4.7, 5.9, 6.8], "bonds_at_the_saddle": "O–H 1.27 Å", "log10_prefactor": 13.6}], "C2H5*": [{"step": "C2H5* → C2H4* + H*", "rev-vdW-DF2": [-0.48, 0.23, 11.5, 11.7, 11.9], "r²SCAN+rVV10": [-0.56, 0.21, 11.7, 11.8, 12.0], "optB88-vdW": [-0.41, 0.31, 10.6, 11.0, 11.3], "RPBE": [-0.31, 0.36, 10.1, 10.6, 10.9], "bonds_at_the_saddle": "C–H 1.52 Å", "log10_prefactor": 13.7}, {"step": "C2H5* → CH3CH* + H*", "rev-vdW-DF2": [-0.51, 0.26, 11.4, 11.7, 11.9], "r²SCAN+rVV10": [-0.56, 0.27, 11.3, 11.6, 11.9], "optB88-vdW": [-0.43, 0.32, 10.8, 11.2, 11.5], "RPBE": [-0.5, 0.28, 11.2, 11.5, 11.8], "bonds_at_the_saddle": "C–H 1.56 Å", "log10_prefactor": 14.0}, {"step": "C2H5* → CH2* + CH3*", "rev-vdW-DF2": [-0.52, 0.92, 4.0, 5.6, 6.8], "r²SCAN+rVV10": [-0.63, 0.98, 3.3, 5.1, 6.3], "optB88-vdW": [-0.39, 0.94, 3.8, 5.5, 6.6], "RPBE": [-0.31, 0.97, 3.4, 5.1, 6.4], "bonds_at_the_saddle": "C–C 2.05 Å", "log10_prefactor": 13.7}], "(Cp)*": [{"step": "(Cp)* → cyclo[CCHCHCHCH]* + H*", "rev-vdW-DF2": [0.01, 0.65, 7.5, 8.5, 9.2], "r²SCAN+rVV10": [-0.04, 0.68, 7.2, 8.2, 9.0], "optB88-vdW": [0.06, 0.69, 7.1, 8.1, 8.9], "RPBE": [0.04, 0.68, 7.2, 8.2, 9.0], "bonds_at_the_saddle": "C–H 1.65 Å", "log10_prefactor": 14.2}, {"step": "(Cp)* → CHCHCHCHCH*", "rev-vdW-DF2": [-0.06, 0.56, 7.4, 8.4, 9.1], "r²SCAN+rVV10": [-0.18, 0.58, 7.2, 8.2, 8.9], "optB88-vdW": [0.01, 0.6, 7.0, 8.1, 8.8], "RPBE": [-0.07, 0.58, 7.2, 8.2, 9.0], "bonds_at_the_saddle": "C–C 1.94 Å", "log10_prefactor": 13.3}], "CO*": [{"step": "CO* → C* + O*", "rev-vdW-DF2": [-0.78, 1.51, -3.3, -0.5, 1.4], "r²SCAN+rVV10": [-0.95, 1.5, -3.2, -0.5, 1.4], "optB88-vdW": [-0.69, 1.59, -4.1, -1.3, 0.8], "RPBE": [-0.52, 1.73, -5.6, -2.5, -0.3], "bonds_at_the_saddle": "C–O 1.76 Å", "log10_prefactor": 12.7}, {"step": "CO* → CO(g)", "values": "as above"}]}, "the_precursor_alone": {"about": "One dose and purge of the precursor on the clean face at 400 °C, in rev-vdW-DF2's simulation.", "gases_given_off_less_taken_up_per_nm2": {"H2(g)": 7.1, "CO(g)": 6.3, "Ru(C2H5)Cp(CO)2(g)": -3.1, "C2H4(g)": 2.1}, "left_on_each_nm2": {"CCHCHC*": 4.4, "C2*": 0.079}, "one_of_its_routes": "Ru(C2H5)Cp(CO)2(g) → Ru(s) + 5/4 CCHCHC* + C2H4(g) + 2 CO(g) + 7/4 H2(g)", "steps": [{"step": "Ru(C2H5)Cp(CO)2(g) → Ru(C2H5)Cp(CO)2*", "values": "as above"}, {"step": "Ru(C2H5)Cp(CO)2* → Ru(cyclo[CCHCHCHCH])(C2H5)(CO)2* + H*", "values": "as above"}, {"step": "Ru(cyclo[CCHCHCHCH])(C2H5)(CO)2* → Ru(C2H5)(CO)2* + cyclo[CCHCHCHCH]*", "values": "as above"}, {"step": "Ru(C2H5)(CO)2* → Ru(C2H5)(CO)* + CO*", "values": "as above"}, {"step": "cyclo[CCHCHCHCH]* → CHCHCHCCH*", "values": "as above"}, {"step": "Ru(C2H5)(CO)* → Ru(C2H5)* + CO*", "values": "as above"}, {"step": "CHCHCHCCH* → CHCCHCHC* + H*", "values": "as above"}, {"step": "CHCCHCHC* → CCHCHC* + CH*", "values": "as above"}, {"step": "Ru(C2H5)* → Ru(C2H4)* + H*", "values": "as above"}, {"step": "Ru(C2H4)* → Ru* + C2H4*", "values": "as above"}, {"step": "C2H4* → C2H4(g)", "rev-vdW-DF2": [1.64, 1.64, -0.6, 2.4, 4.5], "r²SCAN+rVV10": [1.9, 1.9, -3.4, 0.1, 2.6], "optB88-vdW": [1.51, 1.51, 0.8, 3.6, 5.5], "RPBE": [0.77, 0.77, 8.6, 10.1, 11.0], "log10_prefactor": 16.9}, {"step": "CO* → CO(g)", "times": "2", "values": "as above"}, {"step": "CH* → C* + H*", "times": "1/2", "values": "as above"}, {"step": "CH* + C* → CHC*", "times": "1/2", "values": "as above"}, {"step": "2 CHC* → CCHCHC*", "times": "1/4", "values": "as above"}, {"step": "2 H* → H2*, with no saddle by assumption", "times": "7/4", "values": "as above"}, {"step": "H2* → H2(g)", "times": "7/4", "values": "as above"}, {"step": "Ru* → Ru(s)", "values": "as above"}]}, "by_thermodynamics": {"about": "Each reactant's most favourable overall reaction by itself or with the film, whatever its rate, among the calculated solids and this network's gases, by rev-vdW-DF2's free energy at 300 °C.", "Ru(C2H5)Cp(CO)2": {"reaction": "Ru(C2H5)Cp(CO)2(g) → Ru(s) + 11/2 C(s) + CO2(g) + 5/2 CH4(g)", "electronic energy, and free energy at 200, 300 and 400 °C with each gas at 1 bar, in eV": {"rev-vdW-DF2": [-3.8, -5.16, -5.42, -5.66], "r²SCAN+rVV10": [-3.84, -5.2, -5.46, -5.7], "optB88-vdW": [-3.78, -5.14, -5.4, -5.64], "RPBE": [-3.04, -4.4, -4.66, -4.9]}, "agreement": "The functionals agree on the sign at 300 °C, where they differ by up to 0.80 eV, or 15% of its mean size."}, "H2O": "none"}, "decomposition_in_the_gas": {"method": "Single points in Gaussian bases in our DFT code, on PBE0-D3(BJ) structures, for the single steps that a search with the learned potential OrbMol-v2 found likeliest. Saddles have transition-state theory's rates, and bonds that break without one a ceiling, from rejoining at every collision. The rates are for 10 Pa of the vapour in 100 Pa of N2, and are forward ones alone, so less is lost where the products rejoin. Surfaces, chains and routes of several steps aren't counted, and can be far faster. Against 5 measured rates of silanes' and aluminium alkyls' eliminations at high pressure, the rates were off by a mean factor of 18.1 in ωB97M-V, 19.8 in PBE0-D3(BJ) and 86.0 in r²SCAN-D4. As free-energy barriers, in ωB97M-V, 8 differences between them of over 0.2 eV (0.68 on average) were 29% off, and 100% had the right sign. So ωB97M-V missed our pass mark (tenfold, with differences under 50% off and 85% right in sign). No transition metal's rate was checked, nor the slowing at low pressure. These rates aren't in the simulation.", "Ru(C2H5)Cp(CO)2": {"fastest_at_400_°C": "Ru(C2H5)Cp(CO)2 → Ru(C2H5)Cp(CO) + CO", "doubts": ["Some of these results are doubtful; see the notes after them."], "log10 of a ceiling on the calculated channels' forward rate per second at 200, 300 and 400 °C": {"ωB97M-V": [3.2, 5.5, 6.3], "PBE0-D3(BJ)": [0.2, 3.3, 5.4], "r²SCAN-D4": [-1.3, 2.2, 4.7], "ωB97M(2)": [2.0, 4.7, 6.1], "CCSD(T)": [2.4, 5.0, 6.2]}, "notes_on_the_results": {"doubts": ["In Ru(C2H5)Cp(CO) a C–H bond fills the empty site, and has to be displaced for the products to rejoin, so the ceiling may be far too high."]}}, "H2O": {"fastest_at_400_°C": "H2O → OH + H", "log10 of a ceiling on the calculated channels' forward rate per second at 200, 300 and 400 °C": {"ωB97M-V": [-45.4, -36.0, -29.4], "PBE0-D3(BJ)": [-44.1, -35.0, -28.5], "r²SCAN-D4": [-44.1, -34.9, -28.5], "ωB97M(2)": [-45.7, -36.3, -29.6], "CCSD(T)": [-45.7, -36.3, -29.6]}}}}, "simulated_growth": {"about": "Simulated every 25 °C. Growth is the metal's atoms a nm² in the last cycle, and counts from 0.15. It's unlimited, as in chemical vapour deposition, if it's over 30 or if a dose of the precursor by itself still deposits over a quarter as much after 200 to 1,900 s of it, on the shared steps, which lack any traps or routes that this cycle's add. That deposit may then still be changing, by tenfold or more. What one reactant deposits otherwise is named at about that share, and etching is a net loss of the metal. Such rates assume an endless supply of gas. Self-limited growth needn't be saturated, since the cycle may clear the residues that stop a reactant by itself. A window is where growth is self-limited, the metal's share of the deposit is within 9 at.% of the film's, the precursor doesn't go on depositing with its residues, and no foreign solid is named. One is named only if it's favoured at the end of every dose (in unlimited growth, of the precursor's), among the elements and the incomplete set of compounds, nearly all binary, that were calculated. The face also has to hold over one atom a nm² of each of its foreign elements, even if only in whole ligands, so a solid may be favoured within a window too. Of several, the one that gains most for each of its atoms is named, though another may be more stable. Where the cycles swing, and no solid passes that test in all of them, one that passes it in over half of them is named. All four functionals put every checked deposition from a halide, a carbonyl or RuO4 too far uphill, by about half of its enthalpy's mean size, so a lack of growth, or etching, may be false even where they agree.", "doubt": "The precursor's carbon has no sink in the model's main runs, so any that stays shuts the face, and limits the growth by assumption. A lack of deposition by the precursor alone, or a window's upper end, is therefore no sign that it's stable. In the other limit, if its carbon can also become graphite with no barrier, which may be too easy, the precursor alone first goes on depositing at 325 °C in rev-vdW-DF2. Only bare C atoms and chains become graphite, so any other fragments can jam the face, and delay that by over 100 K. Whether rev-vdW-DF2 has a window rests on which adsorbates are assumed to crowd each other.", "rev-vdW-DF2": {"outcomes": {"50 to 225 °C": "no growth of Ru, with solid C favoured", "250 °C": "no growth of Ru", "275 to 650 °C": "self-limited growth"}, "°C": [100, 150, 200, 250, 300, 350, 400], "Ru in a cycle": [0, 0, 0, 0.14, 2.1, 3.1, 4.0], "Ru from the precursor alone, with no sink for its carbon": [0, 0, 0, 0, 0, 0, 0], "Ru from the precursor alone, if its residues can form solids, and its carbon graphite, with no barrier": [0, 0, 0, 0, 0.026, 4.5, 6.3], "earlier_cycles_that_did_grow_where_the_last_doesn't,_if_ten_or_more": {"250 °C": 12}, "C left in broken ligands by its first dose": [12, 17, 17, 18, 18, 18, 18], "at_250_°C_where_the_cycles_give_no_growth": {"left_on_each_nm2": {"O*": 9.4, "CCHCHC*": 4.2, "C*": 0.2}, "most_limiting_step": "C* + O* → CO*, in the dose and purge of H2O. Its barrier on the bare face is 2.29 eV. Made ten times faster both ways, it raises the growth a few cycles later from 0.14 to 0.83, the most of 20 tried that pile up no residue. Over the last 20 of 200 more cycles the mean growth is 0.83 with that haste, and 0.14 without."}}, "r²SCAN+rVV10": {"outcomes": {"50 to 275 °C": "no growth of Ru, with solid C favoured", "300 to 650 °C": "self-limited growth"}, "°C": [100, 150, 200, 250, 300, 350, 400], "Ru in a cycle": [0, 0, 0, 0, 0.75, 3.2, 3.4], "Ru from the precursor alone, with no sink for its carbon": [0, 0, 0, 0, 0, 0, 0], "Ru from the precursor alone, if its residues can form solids, and its carbon graphite, with no barrier": [0, 0, 0, 0, 0, 0.3, 4.6], "still_changing_in_the_last_cycle": "50 °C", "C left in broken ligands by its first dose": [10, 16, 17, 17, 18, 18, 18], "at_275_°C_where_the_cycles_give_no_growth": {"left_on_each_nm2": {"O*": 12, "CCHCHC*": 4.5}, "most_limiting_step": "CCHCHC* → 2 CHC*, in the dose and purge of H2O. Its barrier on the bare face is 1.52 eV. Made ten times faster both ways, it raises the growth a few cycles later from 0.00045 to 0.0046, the most of 2 tried that pile up no residue. Over the last 20 of 200 more cycles the mean growth is 0.0047 with that haste, and 0.00045 without."}}, "optB88-vdW": {"outcomes": {"50 to 200 °C": "no growth of Ru, with solid C favoured", "225 °C": "no growth of Ru, with solid RuO2 favoured", "250 to 650 °C": "self-limited growth"}, "°C": [100, 150, 200, 250, 300, 350, 400], "Ru in a cycle": [0, 0, 0, 0.71, 3.1, 3.1, 3.5], "Ru from the precursor alone, with no sink for its carbon": [0, 0, 0, 0, 0, 0, 0], "Ru from the precursor alone, if its residues can form solids, and its carbon graphite, with no barrier": [0, 0, 0, 0, 0.01, 4.5, 5.7], "C left in broken ligands by its first dose": [12, 17, 17, 18, 18, 18, 18], "at_225_°C_where_the_cycles_give_no_growth": {"left_on_each_nm2": {"O*": 12, "CCHCHC*": 4.5}, "most_limiting_step": "The face is still slowly filling with O, of which the doses remove less than they bring."}}, "RPBE": {"outcomes": {"50 to 250 °C": "no growth of Ru, with solid C favoured", "275 to 325 °C": "no growth of Ru", "350 to 650 °C": "self-limited growth"}, "°C": [100, 150, 200, 250, 300, 350, 400], "Ru in a cycle": [0, 0, 0, 0.0072, 0.048, 0.17, 0.42], "Ru from the precursor alone, with no sink for its carbon": [0, 0, 0, 0, 0, 0, 0], "Ru from the precursor alone, if its residues can form solids, and its carbon graphite, with no barrier": [0.018, 0.014, 0.012, 0.012, 0.013, 0.011, 0.011], "C left in broken ligands by its first dose": [6.4, 6.3, 7.6, 7.2, 4.8, 3.4, 3.2], "at_325_°C_where_the_cycles_give_no_growth": {"left_on_each_nm2": {"O*": 6.7, "C*": 3.1}, "most_limiting_step": "H2O* + O* → 2 OH*, in the dose and purge of H2O. Its barrier on the bare face is 0.53 eV. Made ten times faster both ways, it raises the growth a few cycles later from 0.093 to 0.28, the most of 30 tried that pile up no residue. Over the last 20 of 200 more cycles the mean growth is 0.28 with that haste, and 0.093 without."}}, "rev-vdW-DF2, if every adsorbate crowds every other": {"50 to 575 °C": "no growth of Ru, with solid C favoured", "600 to 650 °C": "self-limited growth, with solid C favoured"}}, "one_simulated_cycle": {"about": "Cycle 4 of rev-vdW-DF2's simulation at 350 °C, on each nm². Only the largest amounts are given.", "doses": [{"dose": "Ru(C2H5)Cp(CO)2", "gases_given_off_less_taken_up": {"H2(g)": 8.4, "CO(g)": 6.5, "Ru(C2H5)Cp(CO)2(g)": -3.1, "CO2(g)": 2.8, "C2H4(g)": 1.8, "H2O(g)": 0.11}, "left_after_its_purge": {"O*": 4.7, "CCHCHC*": 3.6, "C*": 0.92}}, {"dose": "H2O", "gases_given_off_less_taken_up": {"H2(g)": 40, "H2O(g)": -37, "CO2(g)": 15, "CO(g)": 0.017}, "left_after_its_purge": {"O*": 11}}]}, "simulated_window_up_to_400_°C": {"rev-vdW-DF2": "275 to 400 °C", "r²SCAN+rVV10": "300 to 400 °C", "optB88-vdW": "250 to 400 °C", "RPBE": "350 to 400 °C", "agreement": "All have one, and share 350 to 400 °C.", "rev-vdW-DF2, if every adsorbate crowds every other": "none", "what the precursor's own deposition leaves of each window if its carbon can also become graphite with no barrier": {"rev-vdW-DF2": "275 to 300 °C", "r²SCAN+rVV10": "300 to 350 °C", "optB88-vdW": "250 to 300 °C", "RPBE": "350 to 400 °C"}, "caveat": "Within rev-vdW-DF2's window, a long dose of the precursor by itself favours solid C. It might go on decomposing on that solid, which the model can't show, so a real window may end far lower.", "solids_within_a_cycle": "At 350 °C rev-vdW-DF2 favours solid C after Ru(C2H5)Cp(CO)2, by 0.71 eV an atom; and RuO2 after H2O, by 0.13 eV an atom. The model keeps such atoms on top, for another dose to remove, so a real film may be less pure, or that solid."}}